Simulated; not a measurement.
{"formula": "CuBSeS", "space_group": "Cc", "property": "point defect", "of": {"defect": "Mn on Cu's site"}, "method": {"name": "DD-RSH-CAM supercell at one k-point, with the atoms held where r²SCAN left them after a search in PBEsol, and corrected for its size", "program": "VASP 6.6.1, with our DFT code for the band gap and the permittivities, and pydefect 0.10.1 for the correction", "known_error": "Only four levels of V to Ni in semiconductors were checked, which were 0.5 eV from measured ones on average and up to 1.2."}, "notes": ["Charges from +4 to −4 were calculated, in a supercell of 64 atoms whose images lie 10.3 Å apart. There, at one mean-value k-point, away from Γ, VASP relaxed 52 defect structures with PBEsol, and then, with r²SCAN, the best at each charge that the defect held. A relaxation stops, often at its first step in the second functional, once it is predicted to gain under 4 meV more in the first or 8 meV in the second, and that gain is counted. One that runs out of steps may have up to 50 meV left. The size correction (after Kumagai and Oba) uses a static permittivity of 9.3 to 9.8 by axis.", "VASP then ran DD-RSH-CAM on six of the defect's structures and on the perfect cell, with the atoms held. Those are the states that were stable in r²SCAN or might become so, with any other spin that lay lowest in PBEsol but that neither of the two could hold, and the hybrid hasn't tested any other charge. The valence-band top is the perfect cell's highest level, moved by r²SCAN's step from its k-point to the true top, and the gap of 2.7 eV is DD-RSH-CAM's by our DFT code. DD-RSH-CAM's share of exact exchange falls from 100% at short range to 12% at long range, which is the inverse of the crystal's electronic permittivity, and is half way between at 0.4 Å. In our tests DD-RSH-CAM gives Cu₂O its measured gap, but makes those of CuCl, CuBr and CuI 0.5 to 0.8 eV too wide.", "Only the nearest neighbours are listed, so longer bonds may be left out.", "The remaining notes are on the crystal's structure and ground state.", "r²SCAN puts Cu's and Ag's filled d levels too high, so such a compound's gap is typically 0.6 to 1.1 eV too narrow, and can close."], "caution": "Some of these results are doubtful; see the notes after them.", "values": {"host_band_gap_eV": 2.68, "stable_charges": [1, 0], "further_charges_may_be_stable": true, "transition_levels": [{"charges": "+1/0", "above_valence_band_eV": null, "below_conduction_band_eV": null}]}, "structure": {"cell": {"a": 7.272, "b": 7.272, "c": 5.846, "beta": 127.08}, "sites": [["Cu", "4a", 0, 0.137, 0], ["B", "4a", 0.0228, 0.385, 0.5011], ["Se", "4a", 0.165, 0.1479, 0.7502], ["S", "4a", 0.1161, 0.4019, 0.2516]], "relaxed_in": "r²SCAN", "starting_structure": "a calculated one from the Open Quantum Materials Database"}, "ground_state": {"method": "r²SCAN", "program": "our DFT code", "energy_above_hull_meV_per_atom": 35, "magnetic_order": "none"}, "notes_on_the_results": {"notes": ["The study in r²SCAN has these doubts. The closed shell at a charge of −2 came out unstable beside a stable open one, from whose structure it wasn't started. So a lower form or spin of it may have been missed, and its energy and levels aren't settled. The hybrid ran only on its structures, so a level beside a charge of −2 isn't settled here either.", "As the Fermi level rises through the gap, the defect's charge goes from +1 to 0. (+1/0) isn't settled: at a charge of 0, a further electron may well be held like the one before it, but this method can't show by how much. It isn't known whether the defect can turn negative.", "Counting from the valence-band top, the study from r²SCAN's energies, in HSE06's gap of 2.4 eV, has (+1/0) at 1.72 eV; (0/−3) at 2.13 eV. That puts (+1/0) 0.66 eV and (0/−3) 0.24 eV below HSE06's conduction-band bottom. Not all of that study's levels are settled.", "At a charge of +1, with five unpaired electrons and 98% of the atoms' spin on one Mn, it has 2 S at 2.37 Å and 2 Se at 2.47 Å, where Cu had 2 S at 2.26 Å and 2 Se at 2.39 Å.", "In DD-RSH-CAM some of the charge is in a band at a charge of +2, so that state is left out.", "At a charge of +3 at least one starting structure didn't settle, or rearranged the whole cell, and is left out. Where Mn has a partly filled d or f shell, its levels are less sure, since its structures and spins come from semilocal functionals, and a hybrid too can misplace such a shell.", "These further numbers aren't settled. By DD-RSH-CAM's own states, at +2, +1, 0, −1, −2 and −3, (+1/0) lies 0.05 eV inside the conduction band. The energy of so spread an electron depends on the cell. At its one k-point, the perfect crystal's lowest empty level lies 0.61 eV above the conduction-band bottom, and the electron gains up to 0.22 eV by exchange with itself."]}, "run_times": {"this_property": ["Our DFT code, r²SCAN DFPT permittivity and Born charges with their ground state (8 atoms, 120 k-points, further k-points of its own for the field's response): 25 s on 16 vCPUs (AMD EPYC).", "Our DFT code, RPA@r²SCAN dielectric matrix at one q-point with its ground state (8 atoms, 9 k-points, 1,107 empty bands, 150 eV screening cutoff): 44 s on 16 vCPUs (Intel Xeon).", "Our DFT code, DD-RSH-CAM single point (8 atoms, 75 k-points): 29 s on 16 vCPUs (AMD EPYC).", "Our DFT code, DD-RSH-CAM's screened stand-in single point with band energies (8 atoms, 75 k-points, bands at 2 k-points): 59 s on 16 vCPUs (AMD EPYC).", "Our DFT code, r²SCAN single point (8 atoms, 75 k-points): 12 s on 4 vCPUs (AMD EPYC).", "Our DFT code, HSE06 single point with band energies (8 atoms, 75 k-points, bands at 2 k-points): 49 s on 16 vCPUs (AMD EPYC).", "Our DFT code, r²SCAN single point with band energies (8 atoms, 150 k-points, bands at 4 k-points): 15 s on 4 vCPUs (AMD EPYC).", "Our DFT code, r²SCAN DFPT Γ-point phonons, permittivity and Born charges with their ground state (8 atoms, 120 k-points, further k-points of its own for the field's response): 44 s on 16 vCPUs (AMD EPYC).", "pydefect, finite-size charge corrections, 59 runs: 2 to 4 s each on 4 vCPUs, summing to 2.4 min.", "Its runs, timed or not, include those on the perfect crystal, and the semilocal search for the defect's structures."]}}